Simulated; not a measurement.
{"material": "Cu(111) on Al₂O₃(11−20) (corundum structure)", "family": "metal films on oxides and halides", "design": {"metal": "Cu(111)", "substrate": "Al2O3(11-20)"}, "interface": "Cu(111) on Al₂O₃(11−20) (corundum structure)", "metal_structure": "fcc", "model": "A clean film on a clean face, at 0 K. It is strained to a common cell with at least six of its atoms to a layer, and never to a smaller one or a multiple of that, even where the two lattices match, so it usually meets the face at many different sites. The work of adhesion is the work to part them, or twice the metal's surface energy if that is less. The contact angle follows from it by the Young–Dupré equation.", "method": "r²SCAN+rVV10 with PAW at 450 eV, in the DFT code. The learned potential PET-MAD searched for the face's reconstruction and the film's placing, and DFT relaxed the lowest that it found, with the ceramic's lower half held and the film's outer layers rigid. There is no dipole correction. Each material's crystal and surface energy, and an insulator's band edges, were calculated once beforehand, and aren't among this design's timed runs.", "check_against_measurements": {"summary": "The work of adhesion was compared with published wetting, mostly read at second hand (Harding 1970, Ogino 1973, Li 1992, Gladkikh 2015, and others). Nearly all is of liquid drops, whose works were divided by 0.78, the median ratio of the liquids' measured tensions to the calculated surface energies. On 46 pairs, changes were 0.73 J/m² off, against 0.84 for predicting none, but changes of substrate alone were no better than predicting none, and Fe, Co and Ni on silica came out about 1 J/m² too low. So the least change is supported only for a change of metal. A single contact angle, fitted to all pairs, does better, at 0.60. Pairs that reacted in the laboratory were left out, though some are allowed here, such as Ti on MgO. The angle was not scored, and the height and the barrier are unchecked. Three pairs that were found later, on Y₂O₃ and BaTiO₃, were missed by 0.4 to 0.6 J/m², and leave those figures nearly as they are. Only 16 of the listed crystals were compared, so the rest are unchecked, as are films of Sb, Bi and compounds.", "properties": {"work of adhesion": {"bar": "missed, with an error in a change of 0.73 J/m² where at most 0.45 was allowed, and 73% of signs right where 80% were needed", "least_change_taken_as_resolved": "0.8 J/m²"}}, "failed": {"a work of adhesion's change between two substrates": "an error in a change of 0.68 J/m², against a bar of 0.45 and 0.60 for predicting no change"}}, "work_of_adhesion_J_per_m2": 1.09, "work_to_part_J_per_m2": 1.09, "work_to_part_before_sides_relax_J_per_m2": 1.42, "work_to_part_by_PET_MAD_J_per_m2": 0.71, "contact_angle_degrees": 114, "metal_surface_energy_J_per_m2": 1.85, "ceramic_surface_energy_mean_of_both_faces_J_per_m2": 2.51, "first_layer_above_highest_ceramic_atom_angstrom": 1.79, "first_layer_to_nearest_ceramic_atom": {"Cu–O": {"least_angstrom": 2.06, "mean_angstrom": 2.41}, "Cu–Al": {"least_angstrom": 2.71, "mean_angstrom": 2.94}}, "in_the_top_angstrom_of_a_cell_of_the_bare_face": "3 O and 4 Al", "area_angstrom2": 106.8, "film_principal_strains": [0.0281, -0.0046], "angle_as_laid_between_film_shortest_in_plane_bond_and_face_shortest_repeat_degrees": 25.4, "k_mesh": [3, 2, 1], "electron_barrier_with_HSE06_edges_eV": 3.28, "ceramic_HSE06_gap_on_its_mesh_eV": 8.16, "barrier_range_over_the_middle_atoms_eV": 0.3, "barrier_definition": "The bulk's HSE06 conduction edge, lined up on the electrostatic potential at the slab's middle atoms, less the slab's r²SCAN+rVV10 Fermi level. The range is the span of those atoms' line-ups. That span is between single sites of a thin, relaxed slab, and isn't the mean's error. In 173 test designs the innermost atoms alone moved the mean by at most about 0.25 eV.", "bulk_HSE06_and_r2SCAN_edges_seconds_on_16_CPUs": 27, "structure_relaxed_by_PET_MAD": {"cell_angstrom": [[-7.506, -5.094, 0.0], [5.945, -10.188, 0.0], [0.0, 0.0, 27.898]], "elements": ["O", "O", "O", "O", "O", "O", "O", "O", "O", "Al", "Al", "Al", "Al", "Al", "Al", "Al", "Al", "Al", "Al", "Al", "Al", "O", "O", "O", "O", "O", "O", "O", "O", "O", "O", "O", "O", "O", "O", "O", "O", "O", "O", "Al", "Al", "Al", "Al", "Al", "Al", "Al", "Al", "Al", "Al", "Al", "Al", "O", "O", "O", "O", "O", "O", "O", "O", "O", "O", "O", "O", "O", "O", "O", "O", "O", "O", "Al", "Al", "Al", "Al", "Al", "Al", "Al", "Al", "Al", "Al", "Al", "Al", "O", "O", "O", "O", "O", "O", "O", "O", "O", "O", "O", "O", "O", "O", "O", "O", "O", "O", "Al", "Al", "Al", "Al", "Al", "Al", "Al", "Al", "Al", "Al", "Al", "Al", "O", "O", "O", "O", "O", "O", "O", "O", "O", "Cu", "Cu", "Cu", "Cu", "Cu", "Cu", "Cu", "Cu", "Cu", "Cu", "Cu", "Cu", "Cu", "Cu", "Cu", "Cu", "Cu", "Cu", "Cu", "Cu", "Cu", "Cu", "Cu", "Cu", "Cu", "Cu", "Cu", "Cu", "Cu", "Cu", "Cu", "Cu", "Cu", "Cu", "Cu", "Cu", "Cu", "Cu", "Cu", "Cu", "Cu", "Cu", "Cu", "Cu", "Cu", "Cu", "Cu", "Cu", "Cu", "Cu", "Cu", "Cu", "Cu", "Cu", "Cu", "Cu", "Cu", "Cu", "Cu", "Cu", "Cu", "Cu", "Cu", "Cu", "Cu", "Cu", "Cu", "Cu", "Cu", "Cu", "Cu", "Cu", "Cu", "Cu", "Cu", "Cu"], "positions_angstrom": [[-2.789, -10.191, 5.5], [-2.269, -5.097, 5.5], [4.196, -10.191, 5.5], [-5.044, -8.379, 5.752], [-4.524, -3.286, 5.752], [1.941, -8.379, 5.752], [0.51, -1.809, 5.753], [-0.531, -11.997, 5.753], [-0.011, -6.903, 5.753], [-3.434, -8.861, 6.387], [-2.913, -3.767, 6.387], [3.552, -8.861, 6.387], [-1.623, -6.426, 6.388], [-1.103, -1.332, 6.388], [-2.144, -11.52, 6.388], [-5.259, -6.702, 6.476], [1.206, -11.796, 6.476], [1.727, -6.702, 6.476], [0.724, -3.488, 6.475], [-0.317, -13.676, 6.475], [0.204, -8.582, 6.475], [-1.558, -8.411, 7.044], [-1.038, -3.317, 7.044], [-2.079, -13.505, 7.044], [-3.499, -6.872, 7.046], [2.967, -11.966, 7.046], [3.487, -6.872, 7.046], [1.225, -5.094, 7.277], [-5.76, -5.094, 7.277], [0.705, -10.188, 7.277], [1.485, -2.548, 7.971], [0.444, -12.735, 7.971], [0.965, -7.641, 7.971], [-1.271, -5.855, 8.097], [-0.75, -0.761, 8.097], [-1.791, -10.949, 8.097], [-3.785, -9.427, 8.097], [-3.264, -4.333, 8.097], [3.201, -9.427, 8.097], [-6.594, -6.115, 8.82], [-0.129, -11.209, 8.82], [0.392, -6.115, 8.82], [2.059, -4.073, 8.821], [-4.927, -4.073, 8.821], [1.538, -9.167, 8.821], [-1.98, -9.124, 8.76], [-1.46, -4.03, 8.76], [5.006, -9.124, 8.76], [-3.076, -6.158, 8.76], [3.39, -11.252, 8.76], [-3.596, -11.252, 8.76], [0.235, -4.314, 9.521], [-0.806, -14.501, 9.521], [-0.285, -9.407, 9.521], [-4.77, -5.874, 9.521], [1.696, -10.968, 9.521], [2.216, -5.874, 9.521], [-2.527, -7.641, 9.713], [-2.007, -2.547, 9.713], [4.458, -7.641, 9.713], [-2.786, -10.189, 10.291], [-2.271, -5.093, 10.294], [4.196, -10.189, 10.28], [-5.034, -8.43, 10.494], [-4.516, -3.338, 10.49], [1.946, -8.423, 10.488], [0.502, -1.77, 10.486], [-0.538, -11.945, 10.49], [-0.021, -6.85, 10.495], [-3.346, -8.694, 11.19], [-2.839, -3.6, 11.198], [3.636, -8.687, 11.167], [-1.709, -6.585, 11.195], [-1.19, -1.503, 11.166], [-2.22, -11.686, 11.187], [-5.2, -6.595, 11.165], [1.244, -11.681, 11.185], [1.775, -6.589, 11.184], [0.672, -3.597, 11.182], [-0.353, -13.791, 11.189], [0.146, -8.688, 11.17], [-1.535, -8.409, 11.893], [-1.014, -3.31, 11.892], [-2.051, -13.499, 11.873], [-3.522, -6.869, 11.895], [2.938, -11.972, 11.876], [3.463, -6.879, 11.885], [1.228, -5.092, 12.108], [-5.764, -5.11, 12.074], [0.702, -10.178, 12.088], [1.49, -2.546, 12.732], [0.443, -12.736, 12.718], [0.957, -7.639, 12.731], [-1.307, -5.867, 12.942], [-0.788, -0.78, 12.907], [-1.835, -10.985, 12.958], [-3.747, -9.41, 12.936], [-3.222, -4.294, 12.972], [3.236, -9.409, 12.91], [-6.512, -6.061, 13.542], [-0.09, -11.266, 13.716], [0.437, -6.122, 13.654], [2.013, -4.073, 13.634], [-4.959, -3.975, 13.782], [1.467, -9.194, 13.58], [-1.944, -9.062, 13.537], [-1.418, -3.939, 13.545], [5.035, -9.065, 13.495], [-3.125, -6.203, 13.538], [3.354, -11.309, 13.499], [-3.63, -11.345, 13.532], [0.198, -4.35, 14.268], [-0.879, -14.557, 14.231], [-0.324, -9.479, 14.265], [-4.751, -5.794, 14.265], [1.753, -10.91, 14.226], [2.268, -5.841, 14.256], [-2.536, -7.636, 14.455], [-1.992, -2.497, 14.474], [4.437, -7.688, 14.46], [-0.446, -17.028, 16.311], [1.272, -15.125, 16.277], [-4.679, -18.358, 16.145], [-2.933, -16.453, 16.222], [0.433, -19.335, 16.352], [2.06, -17.586, 16.24], [3.746, -15.608, 16.37], [-2.042, -18.905, 16.294], [1.158, -21.729, 16.261], [2.902, -19.962, 16.366], [4.557, -17.988, 16.247], [-1.318, -21.319, 16.348], [2.073, -24.18, 16.189], [3.817, -22.307, 16.184], [5.4, -20.447, 16.258], [-0.412, -23.617, 16.254], [-1.263, -14.613, 16.262], [6.312, -22.874, 16.176], [0.445, -26.05, 16.263], [-1.881, -17.386, 18.3], [-0.205, -15.503, 18.31], [1.466, -13.636, 18.244], [-4.401, -16.852, 18.267], [-1.016, -19.806, 18.341], [0.676, -17.913, 18.327], [2.306, -16.064, 18.317], [-3.536, -19.232, 18.296], [-0.142, -22.22, 18.327], [1.501, -20.361, 18.34], [3.182, -18.464, 18.321], [-2.683, -21.694, 18.346], [0.699, -24.63, 18.266], [2.361, -22.745, 18.259], [4.051, -20.907, 18.292], [5.673, -18.993, 18.283], [3.211, -25.161, 18.232], [4.875, -23.293, 18.261], [6.545, -21.412, 18.278], [-3.285, -17.808, 20.342], [-1.623, -15.931, 20.342], [0.04, -14.054, 20.342], [1.702, -12.178, 20.342], [-2.429, -20.221, 20.342], [-0.766, -18.344, 20.342], [0.896, -16.467, 20.342], [2.559, -14.59, 20.342], [-1.572, -22.634, 20.342], [0.09, -20.757, 20.342], [1.753, -18.88, 20.342], [3.415, -17.003, 20.342], [-0.716, -25.046, 20.342], [0.947, -23.17, 20.342], [2.609, -21.293, 20.342], [4.272, -19.416, 20.342], [1.803, -25.583, 20.342], [3.466, -23.706, 20.342], [5.128, -21.829, 20.342], [-0.498, -16.914, 22.398], [1.165, -15.037, 22.398], [-4.679, -18.254, 22.398], [-3.016, -16.378, 22.398], [0.359, -19.327, 22.398], [2.021, -17.45, 22.398], [3.684, -15.573, 22.398], [-2.16, -18.791, 22.398], [1.215, -21.74, 22.398], [2.878, -19.863, 22.398], [4.54, -17.986, 22.398], [-1.304, -21.204, 22.398], [2.072, -24.153, 22.398], [3.734, -22.276, 22.398], [5.397, -20.399, 22.398], [-0.447, -23.616, 22.398], [-1.354, -14.501, 22.398], [6.253, -22.812, 22.398], [0.409, -26.03, 22.398]]}, "structure_relaxed_by_DFT": {"cell_angstrom": [[-7.506, -5.094, 0.0], [5.945, -10.188, 0.0], [0.0, 0.0, 27.898]], "elements": ["O", "O", "O", "O", "O", "O", "O", "O", "O", "Al", "Al", "Al", "Al", "Al", "Al", "Al", "Al", "Al", "Al", "Al", "Al", "O", "O", "O", "O", "O", "O", "O", "O", "O", "O", "O", "O", "O", "O", "O", "O", "O", "O", "Al", "Al", "Al", "Al", "Al", "Al", "Al", "Al", "Al", "Al", "Al", "Al", "O", "O", "O", "O", "O", "O", "O", "O", "O", "O", "O", "O", "O", "O", "O", "O", "O", "O", "Al", "Al", "Al", "Al", "Al", "Al", "Al", "Al", "Al", "Al", "Al", "Al", "O", "O", "O", "O", "O", "O", "O", "O", "O", "O", "O", "O", "O", "O", "O", "O", "O", "O", "Al", "Al", "Al", "Al", "Al", "Al", "Al", "Al", "Al", "Al", "Al", "Al", "O", "O", "O", "O", "O", "O", "O", "O", "O", "Cu", "Cu", "Cu", "Cu", "Cu", "Cu", "Cu", "Cu", "Cu", "Cu", "Cu", "Cu", "Cu", "Cu", "Cu", "Cu", "Cu", "Cu", "Cu", "Cu", "Cu", "Cu", "Cu", "Cu", "Cu", "Cu", "Cu", "Cu", "Cu", "Cu", "Cu", "Cu", "Cu", "Cu", "Cu", "Cu", "Cu", "Cu", "Cu", "Cu", "Cu", "Cu", "Cu", "Cu", "Cu", "Cu", "Cu", "Cu", "Cu", "Cu", "Cu", "Cu", "Cu", "Cu", "Cu", "Cu", "Cu", "Cu", "Cu", "Cu", "Cu", "Cu", "Cu", "Cu", "Cu", "Cu", "Cu", "Cu", "Cu", "Cu", "Cu", "Cu", "Cu", "Cu", "Cu", "Cu"], "positions_angstrom": [[-2.789, -10.191, 5.5], [-2.269, -5.097, 5.5], [4.196, -10.191, 5.5], [-5.044, -8.379, 5.752], [-4.524, -3.286, 5.752], [1.941, -8.379, 5.752], [0.51, -1.809, 5.753], [-0.531, -11.997, 5.753], [-0.011, -6.903, 5.753], [-3.434, -8.861, 6.387], [-2.913, -3.767, 6.387], [3.552, -8.861, 6.387], [-1.623, -6.426, 6.388], [-1.103, -1.332, 6.388], [-2.144, -11.52, 6.388], [-5.259, -6.702, 6.476], [1.206, -11.796, 6.476], [1.727, -6.702, 6.476], [0.724, -3.488, 6.475], [-0.317, -13.676, 6.475], [0.204, -8.582, 6.475], [-1.558, -8.411, 7.044], [-1.038, -3.317, 7.044], [-2.079, -13.505, 7.044], [-3.499, -6.872, 7.046], [2.967, -11.966, 7.046], [3.487, -6.872, 7.046], [1.225, -5.094, 7.277], [-5.76, -5.094, 7.277], [0.705, -10.188, 7.277], [1.485, -2.548, 7.971], [0.444, -12.735, 7.971], [0.965, -7.641, 7.971], [-1.271, -5.855, 8.097], [-0.75, -0.761, 8.097], [-1.791, -10.949, 8.097], [-3.785, -9.427, 8.097], [-3.264, -4.333, 8.097], [3.201, -9.427, 8.097], [-6.594, -6.115, 8.82], [-0.129, -11.209, 8.82], [0.392, -6.115, 8.82], [2.059, -4.073, 8.821], [-4.927, -4.073, 8.821], [1.538, -9.167, 8.821], [-1.98, -9.124, 8.76], [-1.46, -4.03, 8.76], [5.006, -9.124, 8.76], [-3.076, -6.158, 8.76], [3.39, -11.252, 8.76], [-3.596, -11.252, 8.76], [0.235, -4.314, 9.521], [-0.806, -14.501, 9.521], [-0.285, -9.407, 9.521], [-4.77, -5.874, 9.521], [1.696, -10.968, 9.521], [2.216, -5.874, 9.521], [-2.527, -7.641, 9.713], [-2.007, -2.547, 9.713], [4.458, -7.641, 9.713], [-2.787, -10.188, 10.275], [-2.27, -5.092, 10.277], [4.196, -10.188, 10.268], [-5.03, -8.427, 10.477], [-4.512, -3.334, 10.475], [1.95, -8.424, 10.473], [0.496, -1.767, 10.471], [-0.544, -11.949, 10.474], [-0.027, -6.854, 10.477], [-3.344, -8.695, 11.196], [-2.83, -3.601, 11.199], [3.638, -8.689, 11.179], [-1.713, -6.586, 11.2], [-1.192, -1.499, 11.179], [-2.23, -11.683, 11.193], [-5.201, -6.6, 11.175], [1.25, -11.688, 11.179], [1.777, -6.597, 11.184], [0.669, -3.589, 11.185], [-0.362, -13.784, 11.186], [0.143, -8.683, 11.18], [-1.54, -8.41, 11.887], [-1.019, -3.309, 11.884], [-2.056, -13.502, 11.866], [-3.521, -6.869, 11.886], [2.938, -11.967, 11.866], [3.464, -6.877, 11.878], [1.221, -5.093, 12.073], [-5.764, -5.101, 12.06], [0.696, -10.186, 12.064], [1.488, -2.544, 12.691], [0.441, -12.735, 12.688], [0.956, -7.641, 12.692], [-1.309, -5.866, 12.913], [-0.787, -0.774, 12.888], [-1.833, -10.98, 12.918], [-3.754, -9.414, 12.91], [-3.23, -4.298, 12.93], [3.229, -9.412, 12.889], [-6.523, -6.076, 13.551], [-0.083, -11.227, 13.631], [0.438, -6.107, 13.611], [2.006, -4.073, 13.615], [-4.972, -4.017, 13.693], [1.47, -9.178, 13.589], [-1.955, -9.069, 13.546], [-1.43, -3.946, 13.551], [5.038, -9.075, 13.505], [-3.118, -6.2, 13.542], [3.343, -11.292, 13.504], [-3.635, -11.326, 13.54], [0.202, -4.34, 14.23], [-0.855, -14.544, 14.202], [-0.316, -9.468, 14.227], [-4.76, -5.806, 14.231], [1.723, -10.92, 14.197], [2.241, -5.844, 14.22], [-2.544, -7.637, 14.44], [-2.012, -2.494, 14.439], [4.44, -7.682, 14.429], [-0.422, -17.028, 16.28], [1.284, -15.123, 16.242], [-4.665, -18.362, 16.116], [-2.918, -16.463, 16.168], [0.453, -19.344, 16.321], [2.074, -17.578, 16.216], [3.769, -15.604, 16.305], [-2.019, -18.899, 16.259], [1.172, -21.74, 16.247], [2.912, -19.964, 16.299], [4.579, -17.982, 16.215], [-1.298, -21.302, 16.325], [2.09, -24.187, 16.136], [3.829, -22.305, 16.142], [5.4, -20.445, 16.226], [-0.404, -23.622, 16.242], [-1.272, -14.624, 16.231], [6.324, -22.88, 16.163], [0.464, -26.037, 16.231], [-1.867, -17.388, 18.258], [-0.186, -15.506, 18.265], [1.474, -13.63, 18.212], [-4.384, -16.857, 18.216], [-0.994, -19.808, 18.297], [0.688, -17.911, 18.289], [2.328, -16.067, 18.265], [-3.518, -19.233, 18.247], [-0.133, -22.22, 18.294], [1.517, -20.357, 18.295], [3.194, -18.47, 18.266], [-2.677, -21.689, 18.302], [0.712, -24.63, 18.232], [2.376, -22.749, 18.211], [4.049, -20.901, 18.25], [5.683, -18.994, 18.245], [3.218, -25.159, 18.193], [4.884, -23.293, 18.224], [6.555, -21.408, 18.235], [-3.274, -17.813, 20.286], [-1.611, -15.936, 20.286], [0.051, -14.059, 20.286], [1.714, -12.182, 20.286], [-2.418, -20.226, 20.286], [-0.755, -18.349, 20.286], [0.908, -16.472, 20.286], [2.57, -14.595, 20.286], [-1.561, -22.638, 20.286], [0.102, -20.762, 20.286], [1.764, -18.885, 20.286], [3.426, -17.008, 20.286], [-0.705, -25.051, 20.286], [0.958, -23.175, 20.286], [2.62, -21.298, 20.286], [4.283, -19.421, 20.286], [1.814, -25.588, 20.286], [3.477, -23.711, 20.286], [5.139, -21.834, 20.286], [-0.486, -16.919, 22.342], [1.176, -15.042, 22.342], [-4.668, -18.26, 22.342], [-3.005, -16.383, 22.342], [0.37, -19.332, 22.342], [2.033, -17.455, 22.342], [3.695, -15.578, 22.342], [-2.149, -18.796, 22.342], [1.227, -21.745, 22.342], [2.889, -19.868, 22.342], [4.552, -17.991, 22.342], [-1.292, -21.209, 22.342], [2.083, -24.158, 22.342], [3.746, -22.281, 22.342], [5.408, -20.404, 22.342], [-0.436, -23.622, 22.342], [-1.343, -14.506, 22.342], [6.264, -22.817, 22.342], [0.42, -26.034, 22.342]]}, "run_times": ["search of a film's placings with PET-MAD (196 atoms): 167 s on 16 vCPUs (AMD EPYC).", "r²SCAN+rVV10 relaxation of a slab, 5 runs (76 to 196 atoms): 39 to 478 s each on 16 vCPUs (AMD EPYC).", "r²SCAN+rVV10 levels of a slab (196 atoms): 177 s on 16 vCPUs (AMD EPYC)."]}